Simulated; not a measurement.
{"formula": "KNa2Ni2O4", "space_group": "P2_1/c", "property": "band gap", "method": {"name": "HSE06, without phonons or spin–orbit coupling", "program": "dft", "known_error": "In our tests on 44 magnetic insulators of 3d metals, HSE06 missed the measured gap, mostly an edge of absorption, by 0.7 eV on average, and was usually too wide."}, "notes": ["The least direct gap is taken within one spin.", "HSE06's band edges were sought on its k-mesh, at points where the ground state's bands lie at or near their edges, and where its own levels pointed to a narrower gap. So a place that symmetry doesn't fix is usually taken from those bands, and is only rough.", "Coordinates of k are in the reciprocal axes of the conventional cell.", "The remaining notes are on the crystal's structure and ground state.", "r²SCAN+U can choose the wrong magnetic order, or give one to a crystal that really has none."], "caution": "The crystal's structure or ground state is in some doubt; see the notes after the results.", "values": {"band_gap_eV": 2.24, "gap_type": "indirect, but nearly direct", "valence_top_at": "near k = (0.5, 0.33, 0)", "conduction_bottom_at": "zone-boundary point k = (0.5, 0, −0.5)", "least_direct_gap_eV": 2.26, "least_direct_gap_at": "near k = (0.39, 0.28, 0.21)", "sizes_of_the_largest_moments_within_atomic_spheres_μB": {"Ni": 0.77, "O": 0.1}}, "structure": {"cell": {"a": 5.7, "b": 10.695, "c": 9.013, "beta": 114.81}, "sites": [["K", "4e", 0.1737, 0.1105, 0.4574], ["Na", "4e", 0.1127, 0.7007, 0.3753], ["Na", "4e", 0.1144, 0.0792, 0.8946], ["Ni", "4e", 0.4573, 0.5833, 0.6976], ["Ni", "4e", 0.4934, 0.6658, 0.2391], ["O", "4e", 0.2247, 0.7169, 0.6589], ["O", "4e", 0.2364, 0.0509, 0.1786], ["O", "4e", 0.2947, 0.5417, 0.2516], ["O", "4e", 0.3048, 0.2108, 0.7716]], "relaxed_in": "r²SCAN+U (U = 2.4 eV on Ni)", "starting_structure": "a calculated one from the Materials Project"}, "ground_state": {"method": "r²SCAN+U", "program": "dft", "energy_above_hull_meV_per_atom": 12, "band_gap_eV": 1.01, "magnetic_order": "ferromagnetic", "kind_of_order_is_decided_in_this_method": false}, "notes_on_the_results": {"notes": ["Both edges belong to the minority spin.", "The remaining notes are on the crystal's structure and ground state.", "The magnetic order is undecided, since the lowest states are too close to rank with confidence."]}, "run_times": {"this_property": ["HSE06 single point with band energies (36 atoms, 20 k-points, bands at 11 k-points, spin-polarised): 2.5 min on 32 vCPUs (AMD EPYC)."]}}